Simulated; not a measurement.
{"material": "amorphous Hf₂In₂O₇ on GaN", "family": "amorphous insulators on GaN and silicon carbide", "design": {"channel": "GaN", "host": "In", "guest": "Hf", "share": 0.5, "nitrogen": 0}, "what": "one periodic stack of amorphous Hf₂In₂O₇ and GaN(0001), with two interfaces", "formula": "Ga120Hf20In20H18N120O79", "method": "Quenched from the melt with the learned potential PET-MAD, and partly relaxed in r²SCAN with the channel's inner planes held. The barriers use this stack's line-up, HSE06 edges for the channel, and dielectric-dependent PBE0 edges for the vibrating glass. The channel is two mirrored halves, whose backs are capped with hydrogen and face each other across a gap.", "check_against_measurements": {"summary": "Barriers for holes were compared with 18 photoemission values from three groups, mostly of simple oxides on GaN. A change of insulator within one group's values was 0.63 eV off, against 1.03 eV for predicting no change, but among the metal oxides alone it was hardly better than predicting no change. Barriers for electrons failed the same check (1.6 eV off, no better than no change), and oxynitrides, the interface's own dipole and the other properties are unchecked.", "properties": {"barrier for holes": {"bar": "missed, with an error in a change of 0.63 eV, where 0.5 was allowed and predicting no change gives 1.03", "least_change_taken_as_resolved": "0.65 eV"}}, "failed": {"barrier for electrons": "an error in a change of 1.63 eV, against a bar of 0.50 and 1.60 for predicting no change"}}, "known_limit": "Against 12 measured cases on GaN and SiC, ten of this method's conduction edges were within about 0.8 eV, as often high as low. MgO's was about 3 eV too low, and that of an oxide of Al and Ti 1.5 eV too high. So a change in the barrier for electrons between insulators was no better than predicting none.", "caveats": ["By our own rule, a cell is partly crystallised if its cations' strongest Bragg peak is over half a perfect crystal's. Glassy ones have 0.15 to 0.4 of it, and some lie between.", "The hybrid's gaps of these glasses can miss those of real films by about 2 eV either way. Silica's is 9.9 eV against a measured 8.9 (Afanas'ev and Stesmans, 2000), and MgO's barriers on GaN are 2.3 eV for holes and 0.1 for electrons, against a measured 1.2 and 2.8 (Supardan and colleagues, 2019)."], "against_photoemission": "This very pair wasn't compared. In the check's HfO₂ on GaN, the barrier for holes is 0.31 eV above the median of 2 series of measurements (whose values span 1.3 eV). This design may miss by another amount.", "quench_ps": 13.8, "partly_crystallised": false, "strongest_bragg_peak_of_the_cations": 0.266, "barriers_ev": {"electrons": 0.4, "holes": 0.693}, "r2scan_gap_at_one_k_point_ev": 2.203, "largest_force_left_ev_angstrom": 0.09, "structure_from_learned_potential": {"lattice_angstrom": [[9.567, 5.524, 0.0], [-9.567, 5.524, 0.0], [0.0, 0.0, 45.48]], "sites_fractional": [["Ga", 0.9941, 0.4984, 0.6175], ["Ga", 0.162, 0.8318, 0.6162], ["Ga", 0.9955, 0.9971, 0.6173], ["Ga", 0.1601, 0.3298, 0.617], ["Ga", 0.3272, 0.6647, 0.6167], ["Ga", 0.3305, 0.1666, 0.6157], ["Ga", 0.4934, 0.4977, 0.6184], ["Ga", 0.662, 0.8314, 0.617], ["Ga", 0.498, 0.9991, 0.6173], ["Ga", 0.6649, 0.3324, 0.6167], ["Ga", 0.8305, 0.6658, 0.615], ["Ga", 0.8301, 0.1644, 0.6164], ["N", 0.1616, 0.6645, 0.6027], ["N", 0.3314, 0.9989, 0.6028], ["N", 0.1626, 0.1643, 0.6029], ["N", 0.3282, 0.4982, 0.6034], ["N", 0.4952, 0.8314, 0.6031], ["N", 0.4988, 0.3342, 0.6032], ["N", 0.6598, 0.6634, 0.6031], ["N", 0.8287, 0.997, 0.6026], ["N", 0.6629, 0.1655, 0.6029], ["N", 0.8289, 0.4974, 0.6023], ["N", 0.9979, 0.8334, 0.6021], ["N", 0.9955, 0.3332, 0.6028], ["Ga", 0.1659, 0.6662, 0.5599], ["Ga", 0.3334, 0.9997, 0.5599], ["Ga", 0.1658, 0.1662, 0.56], ["Ga", 0.3329, 0.4997, 0.5603], ["Ga", 0.4995, 0.8332, 0.56], ["Ga", 0.5003, 0.334, 0.5601], ["Ga", 0.6652, 0.6661, 0.5601], ["Ga", 0.8328, 0.9995, 0.5599], ["Ga", 0.6662, 0.1665, 0.5599], ["Ga", 0.8331, 0.4994, 0.5597], ["Ga", 0.0002, 0.8339, 0.5596], ["Ga", 0.9996, 0.3336, 0.56], ["N", 0.0, 0.5, 0.5457], ["N", 0.1667, 0.8333, 0.5457], ["N", 0.0, 0.0, 0.5457], ["N", 0.1667, 0.3333, 0.5457], ["N", 0.3333, 0.6667, 0.5457], ["N", 0.3333, 0.1667, 0.5457], ["N", 0.5, 0.5, 0.5457], ["N", 0.6667, 0.8333, 0.5457], ["N", 0.5, 0.0, 0.5457], ["N", 0.6667, 0.3333, 0.5457], ["N", 0.8333, 0.6667, 0.5457], ["N", 0.8333, 0.1667, 0.5457], ["Ga", 0.0, 0.5, 0.5027], ["Ga", 0.1667, 0.8333, 0.5027], ["Ga", 0.0, 0.0, 0.5027], ["Ga", 0.1667, 0.3333, 0.5027], ["Ga", 0.3333, 0.6667, 0.5027], ["Ga", 0.3333, 0.1667, 0.5027], ["Ga", 0.5, 0.5, 0.5027], ["Ga", 0.6667, 0.8333, 0.5027], ["Ga", 0.5, 0.0, 0.5027], ["Ga", 0.6667, 0.3333, 0.5027], ["Ga", 0.8333, 0.6667, 0.5027], ["Ga", 0.8333, 0.1667, 0.5027], ["N", 0.1667, 0.6667, 0.4886], ["N", 0.3333, 1.0, 0.4886], ["N", 0.1667, 0.1667, 0.4886], ["N", 0.3333, 0.5, 0.4886], ["N", 0.5, 0.8333, 0.4886], ["N", 0.5, 0.3333, 0.4886], ["N", 0.6667, 0.6667, 0.4886], ["N", 0.8333, 1.0, 0.4886], ["N", 0.6667, 0.1667, 0.4886], ["N", 0.8333, 0.5, 0.4886], ["N", 0.0, 0.8333, 0.4886], ["N", 1.0, 0.3333, 0.4886], ["Ga", 0.1667, 0.6667, 0.4456], ["Ga", 0.3333, 1.0, 0.4456], ["Ga", 0.1667, 0.1667, 0.4456], ["Ga", 0.3333, 0.5, 0.4456], ["Ga", 0.5, 0.8333, 0.4456], ["Ga", 0.5, 0.3333, 0.4456], ["Ga", 0.6667, 0.6667, 0.4456], ["Ga", 0.8333, 1.0, 0.4456], ["Ga", 0.6667, 0.1667, 0.4456], ["Ga", 0.8333, 0.5, 0.4456], ["Ga", 0.0, 0.8333, 0.4456], ["Ga", 1.0, 0.3333, 0.4456], ["N", 0.0, 0.5, 0.4315], ["N", 0.1667, 0.8333, 0.4315], ["N", 0.0, 0.0, 0.4315], ["N", 0.1667, 0.3333, 0.4315], ["N", 0.3333, 0.6667, 0.4315], ["N", 0.3333, 0.1667, 0.4315], ["N", 0.5, 0.5, 0.4315], ["N", 0.6667, 0.8333, 0.4315], ["N", 0.5, 0.0, 0.4315], ["N", 0.6667, 0.3333, 0.4315], ["N", 0.8333, 0.6667, 0.4315], ["N", 0.8333, 0.1667, 0.4315], ["Ga", 0.0, 0.5, 0.3885], ["Ga", 0.1667, 0.8333, 0.3885], ["Ga", 0.0, 0.0, 0.3885], ["Ga", 0.1667, 0.3333, 0.3885], ["Ga", 0.3333, 0.6667, 0.3885], ["Ga", 0.3333, 0.1667, 0.3885], ["Ga", 0.5, 0.5, 0.3885], ["Ga", 0.6667, 0.8333, 0.3885], ["Ga", 0.5, 0.0, 0.3885], ["Ga", 0.6667, 0.3333, 0.3885], ["Ga", 0.8333, 0.6667, 0.3885], ["Ga", 0.8333, 0.1667, 0.3885], ["N", 0.1667, 0.6667, 0.3744], ["N", 0.3333, 1.0, 0.3744], ["N", 0.1667, 0.1667, 0.3744], ["N", 0.3333, 0.5, 0.3744], ["N", 0.5, 0.8333, 0.3744], ["N", 0.5, 0.3333, 0.3744], ["N", 0.6667, 0.6667, 0.3744], ["N", 0.8333, 1.0, 0.3744], ["N", 0.6667, 0.1667, 0.3744], ["N", 0.8333, 0.5, 0.3744], ["N", 0.0, 0.8333, 0.3744], ["N", 1.0, 0.3333, 0.3744], ["H", 0.3333, 1.0, 0.352], ["H", 0.1667, 0.1667, 0.352], ["H", 0.3333, 0.5, 0.352], ["H", 0.5, 0.8333, 0.352], ["H", 0.6667, 0.6667, 0.352], ["H", 0.6667, 0.1667, 0.352], ["H", 0.8333, 0.5, 0.352], ["H", 0.0, 0.8333, 0.352], ["H", 1.0, 0.3333, 0.352], ["Ga", 0.0025, 0.4931, 0.0004], ["Ga", 0.1719, 0.8365, 0.9991], ["Ga", 0.007, 0.0099, 0.0015], ["Ga", 0.1725, 0.335, 0.0021], ["Ga", 0.3327, 0.6673, 0.0015], ["Ga", 0.3393, 0.1714, 0.9966], ["Ga", 0.5003, 0.4996, 0.9985], ["Ga", 0.6687, 0.8341, 0.0073], ["Ga", 0.499, 0.0016, 0.9988], ["Ga", 0.67, 0.3359, 0.9991], ["Ga", 0.8474, 0.6742, 0.9977], ["Ga", 0.8352, 0.1691, 0.0021], ["N", 0.1664, 0.6678, 0.0141], ["N", 0.3358, 0.0024, 0.0135], ["N", 0.175, 0.1707, 0.015], ["N", 0.339, 0.5045, 0.0149], ["N", 0.5018, 0.8357, 0.0142], ["N", 0.5047, 0.338, 0.0136], ["N", 0.6727, 0.6671, 0.0119], ["N", 0.8351, 0.0009, 0.0151], ["N", 0.6661, 0.1666, 0.0141], ["N", 0.8375, 0.5034, 0.0131], ["N", 0.007, 0.841, 0.0141], ["N", 0.0033, 0.3302, 0.016], ["Ga", 0.1659, 0.6671, 0.0569], ["Ga", 0.3332, 0.0009, 0.0563], ["Ga", 0.169, 0.1675, 0.0572], ["Ga", 0.3344, 0.5004, 0.0574], ["Ga", 0.4987, 0.8342, 0.0579], ["Ga", 0.5, 0.333, 0.0563], ["Ga", 0.6675, 0.6641, 0.057], ["Ga", 0.8354, 0.0018, 0.0583], ["Ga", 0.6659, 0.1668, 0.0569], ["Ga", 0.8336, 0.5002, 0.0563], ["Ga", 0.0013, 0.8341, 0.0568], ["Ga", 0.0009, 0.3335, 0.0579], ["N", 0.0, 0.5, 0.0712], ["N", 0.1667, 0.8333, 0.0712], ["N", 0.0, 0.0, 0.0712], ["N", 0.1667, 0.3333, 0.0712], ["N", 0.3333, 0.6667, 0.0712], ["N", 0.3333, 0.1667, 0.0712], ["N", 0.5, 0.5, 0.0712], ["N", 0.6667, 0.8333, 0.0712], ["N", 0.5, 0.0, 0.0712], ["N", 0.6667, 0.3333, 0.0712], ["N", 0.8333, 0.6667, 0.0712], ["N", 0.8333, 0.1667, 0.0712], ["Ga", 0.0, 0.5, 0.1142], ["Ga", 0.1667, 0.8333, 0.1142], ["Ga", 0.0, 0.0, 0.1142], ["Ga", 0.1667, 0.3333, 0.1142], ["Ga", 0.3333, 0.6667, 0.1142], ["Ga", 0.3333, 0.1667, 0.1142], ["Ga", 0.5, 0.5, 0.1142], ["Ga", 0.6667, 0.8333, 0.1142], ["Ga", 0.5, 0.0, 0.1142], ["Ga", 0.6667, 0.3333, 0.1142], ["Ga", 0.8333, 0.6667, 0.1142], ["Ga", 0.8333, 0.1667, 0.1142], ["N", 0.1667, 0.6667, 0.1283], ["N", 0.3333, 1.0, 0.1283], ["N", 0.1667, 0.1667, 0.1283], ["N", 0.3333, 0.5, 0.1283], ["N", 0.5, 0.8333, 0.1283], ["N", 0.5, 0.3333, 0.1283], ["N", 0.6667, 0.6667, 0.1283], ["N", 0.8333, 1.0, 0.1283], ["N", 0.6667, 0.1667, 0.1283], ["N", 0.8333, 0.5, 0.1283], ["N", 0.0, 0.8333, 0.1283], ["N", 1.0, 0.3333, 0.1283], ["Ga", 0.1667, 0.6667, 0.1713], ["Ga", 0.3333, 1.0, 0.1713], ["Ga", 0.1667, 0.1667, 0.1713], ["Ga", 0.3333, 0.5, 0.1713], ["Ga", 0.5, 0.8333, 0.1713], ["Ga", 0.5, 0.3333, 0.1713], ["Ga", 0.6667, 0.6667, 0.1713], ["Ga", 0.8333, 1.0, 0.1713], ["Ga", 0.6667, 0.1667, 0.1713], ["Ga", 0.8333, 0.5, 0.1713], ["Ga", 0.0, 0.8333, 0.1713], ["Ga", 1.0, 0.3333, 0.1713], ["N", 0.0, 0.5, 0.1854], ["N", 0.1667, 0.8333, 0.1854], ["N", 0.0, 0.0, 0.1854], ["N", 0.1667, 0.3333, 0.1854], ["N", 0.3333, 0.6667, 0.1854], ["N", 0.3333, 0.1667, 0.1854], ["N", 0.5, 0.5, 0.1854], ["N", 0.6667, 0.8333, 0.1854], ["N", 0.5, 0.0, 0.1854], ["N", 0.6667, 0.3333, 0.1854], ["N", 0.8333, 0.6667, 0.1854], ["N", 0.8333, 0.1667, 0.1854], ["Ga", 0.0, 0.5, 0.2284], ["Ga", 0.1667, 0.8333, 0.2284], ["Ga", 0.0, 0.0, 0.2284], ["Ga", 0.1667, 0.3333, 0.2284], ["Ga", 0.3333, 0.6667, 0.2284], ["Ga", 0.3333, 0.1667, 0.2284], ["Ga", 0.5, 0.5, 0.2284], ["Ga", 0.6667, 0.8333, 0.2284], ["Ga", 0.5, 0.0, 0.2284], ["Ga", 0.6667, 0.3333, 0.2284], ["Ga", 0.8333, 0.6667, 0.2284], ["Ga", 0.8333, 0.1667, 0.2284], ["N", 0.1667, 0.6667, 0.2425], ["N", 0.3333, 1.0, 0.2425], ["N", 0.1667, 0.1667, 0.2425], ["N", 0.3333, 0.5, 0.2425], ["N", 0.5, 0.8333, 0.2425], ["N", 0.5, 0.3333, 0.2425], ["N", 0.6667, 0.6667, 0.2425], ["N", 0.8333, 1.0, 0.2425], ["N", 0.6667, 0.1667, 0.2425], ["N", 0.8333, 0.5, 0.2425], ["N", 0.0, 0.8333, 0.2425], ["N", 1.0, 0.3333, 0.2425], ["H", 0.3333, 1.0, 0.2649], ["H", 0.1667, 0.1667, 0.2649], ["H", 0.3333, 0.5, 0.2649], ["H", 0.5, 0.8333, 0.2649], ["H", 0.6667, 0.6667, 0.2649], ["H", 0.6667, 0.1667, 0.2649], ["H", 0.8333, 0.5, 0.2649], ["H", 0.0, 0.8333, 0.2649], ["H", 1.0, 0.3333, 0.2649], ["O", 0.133, 0.3846, 0.8024], ["In", 0.688, 0.4999, 0.8104], ["O", 0.2447, 0.6968, 0.8443], ["O", 0.4995, 0.1741, 0.8403], ["O", 0.617, 0.0864, 0.759], ["O", 0.2287, 0.0756, 0.849], ["O", 0.851, 0.5283, 0.9036], ["O", 0.1761, 0.8371, 0.6569], ["O", 0.8715, 0.2577, 0.8089], ["O", 0.6351, 0.9834, 0.7068], ["O", 0.7259, 0.1686, 0.856], ["O", 0.3826, 0.6626, 0.9037], ["O", 0.9502, 0.081, 0.8487], ["Hf", 0.0115, 0.2411, 0.9347], ["O", 0.4953, 0.7156, 0.807], ["In", 0.4975, 0.3287, 0.6815], ["O", 0.3267, 0.7982, 0.7627], ["O", 0.6437, 0.8183, 0.6578], ["Hf", 0.779, 0.0223, 0.7418], ["O", 0.9968, 0.6603, 0.7111], ["O", 0.1827, 0.3469, 0.9619], ["In", 0.5148, 0.3442, 0.9336], ["O", 0.4033, 0.9448, 0.8886], ["O", 0.9198, 0.8304, 0.905], ["In", 0.2947, 0.4703, 0.6846], ["In", 0.347, 0.8252, 0.928], ["Hf", 0.6984, 0.174, 0.6869], ["O", 0.662, 0.9906, 0.9132], ["O", 0.8322, 0.6708, 0.6547], ["O", 0.6653, 0.3193, 0.9589], ["O", 0.743, 0.3542, 0.716], ["Hf", 0.7981, 0.6504, 0.8795], ["Hf", 0.0523, 0.9987, 0.8733], ["O", 0.6526, 0.8864, 0.8588], ["Hf", 0.9876, 0.156, 0.8034], ["O", 0.0043, 0.4589, 0.9614], ["O", 0.3961, 0.4732, 0.763], ["In", 0.9984, 0.1511, 0.6839], ["O", 0.3227, 0.8341, 0.7025], ["Hf", 0.3203, 0.0016, 0.6817], ["O", 0.7169, 0.5872, 0.7673], ["In", 0.2781, 0.2474, 0.7478], ["O", 0.9617, 0.1664, 0.7601], ["Hf", 0.6634, 0.1533, 0.8118], ["O", 0.728, 0.4582, 0.854], ["O", 0.8794, 0.9661, 0.7132], ["In", 0.7182, 0.8347, 0.8198], ["Hf", 0.3952, 0.1193, 0.8791], ["O", 0.1778, 0.8396, 0.9575], ["In", 0.0125, 0.8191, 0.81], ["O", 0.4994, 0.99, 0.9581], ["In", 0.4462, 0.8411, 0.8536], ["O", 0.5041, 0.1433, 0.7048], ["O", 0.5972, 0.2306, 0.9037], ["In", 0.3454, 0.4991, 0.8066], ["O", 0.6901, 0.6557, 0.8406], ["O", 0.1719, 0.2881, 0.7154], ["O", 0.9151, 0.5998, 0.8062], ["O", 0.6519, 0.3106, 0.789], ["Hf", 0.4924, 0.8157, 0.6845], ["O", 0.3359, 0.6705, 0.9611], ["O", 0.4881, 0.96, 0.8145], ["O", 0.8248, 0.1636, 0.6566], ["In", 0.3559, 0.1849, 0.8118], ["Hf", 0.0581, 0.9168, 0.938], ["O", 0.7302, 0.0053, 0.7947], ["Hf", 0.5742, 0.6021, 0.7395], ["O", 0.3844, 0.1369, 0.7664], ["O", 0.3501, 0.1791, 0.9574], ["O", 0.9875, 0.5214, 0.6577], ["O", 0.4652, 0.6457, 0.7068], ["O", 0.8337, 0.1644, 0.9618], ["Hf", 0.7989, 0.358, 0.8776], ["O", 0.1585, 0.4048, 0.91], ["O", 0.9782, 0.9868, 0.6575], ["In", 0.0401, 0.3644, 0.738], ["O", 0.3159, 0.4966, 0.8538], ["Hf", 0.6687, 0.1453, 0.9359], ["O", 0.2258, 0.0344, 0.7152], ["O", 0.318, 0.664, 0.6582], ["O", 0.1441, 0.3184, 0.6571], ["O", 0.0706, 0.8227, 0.768], ["In", 0.2595, 0.9241, 0.7476], ["Hf", 0.5068, 0.8613, 0.7787], ["In", 0.4797, 0.4728, 0.866], ["O", 0.6326, 0.809, 0.7518], ["O", 0.4839, 0.4983, 0.9575], ["Hf", 0.5867, 0.2479, 0.7464], ["O", 0.9876, 0.4803, 0.7638], ["Hf", 0.1909, 0.5584, 0.8765], ["O", 0.6703, 0.3316, 0.659], ["In", 0.9191, 0.6194, 0.7549], ["O", 0.1596, 0.5211, 0.7076], ["O", 0.9729, 0.8107, 0.8537], ["In", 0.8187, 0.5245, 0.6848], ["In", 0.8117, 0.8124, 0.6811], ["O", 0.4903, 0.366, 0.7262], ["O", 0.1854, 0.1807, 0.7907], ["O", 0.3428, 0.1622, 0.6564], ["In", 0.009, 0.4742, 0.8104], ["O", 0.978, 0.0945, 0.9048], ["O", 0.5032, 0.998, 0.6587], ["In", 0.9918, 0.604, 0.9375], ["O", 0.4662, 0.4034, 0.8209], ["O", 0.9157, 0.932, 0.8005], ["Hf", 0.1418, 0.6618, 0.6844], ["O", 0.8693, 0.2081, 0.7124], ["O", 0.3956, 0.2961, 0.8941], ["Hf", 0.7945, 0.0618, 0.8802], ["O", 0.014, 0.0402, 0.9613], ["O", 0.6165, 0.5644, 0.9004], ["O", 0.9018, 0.7126, 0.9586], ["O", 0.8597, 0.2552, 0.9086], ["O", 0.1544, 0.6756, 0.9082], ["O", 0.1944, 0.0148, 0.905], ["Hf", 0.3317, 0.5216, 0.9362], ["O", 0.9927, 0.4483, 0.8589], ["O", 0.4613, 0.4697, 0.659], ["O", 0.7165, 0.6262, 0.7078]]}, "structure_after_r2scan": {"lattice_angstrom": [[9.567, 5.524, 0.0], [-9.567, 5.524, 0.0], [0.0, 0.0, 45.48]], "sites_fractional": [["Ga", 0.9941, 0.4977, 0.6172], ["Ga", 0.1622, 0.8309, 0.6162], ["Ga", 0.9952, 0.9958, 0.6172], ["Ga", 0.1597, 0.3287, 0.6169], ["Ga", 0.327, 0.6636, 0.6166], ["Ga", 0.3302, 0.1652, 0.6157], ["Ga", 0.493, 0.4962, 0.6181], ["Ga", 0.6618, 0.8302, 0.617], ["Ga", 0.4977, 0.9977, 0.6173], ["Ga", 0.6648, 0.3313, 0.6166], ["Ga", 0.8303, 0.6645, 0.615], ["Ga", 0.8298, 0.1634, 0.6162], ["N", 0.1618, 0.6638, 0.6027], ["N", 0.3314, 0.998, 0.6028], ["N", 0.1626, 0.1633, 0.6029], ["N", 0.328, 0.4972, 0.6033], ["N", 0.4952, 0.8304, 0.6031], ["N", 0.4986, 0.3329, 0.6031], ["N", 0.6598, 0.6625, 0.6031], ["N", 0.8285, 0.9961, 0.6025], ["N", 0.6625, 0.1644, 0.6029], ["N", 0.8287, 0.4964, 0.6023], ["N", 0.9978, 0.8322, 0.6021], ["N", 0.9953, 0.3322, 0.6027], ["Ga", 0.166, 0.6662, 0.5599], ["Ga", 0.3334, 0.9996, 0.5599], ["Ga", 0.1658, 0.1661, 0.56], ["Ga", 0.3328, 0.4997, 0.5602], ["Ga", 0.4995, 0.8331, 0.5601], ["Ga", 0.5003, 0.3339, 0.5601], ["Ga", 0.6652, 0.666, 0.5601], ["Ga", 0.8328, 0.9994, 0.5599], ["Ga", 0.6661, 0.1664, 0.56], ["Ga", 0.833, 0.4993, 0.5597], ["Ga", 0.0002, 0.8338, 0.5596], ["Ga", 0.9996, 0.3336, 0.56], ["N", 0.0, 0.5, 0.5457], ["N", 0.1667, 0.8333, 0.5457], ["N", 0.0, 0.0, 0.5457], ["N", 0.1667, 0.3333, 0.5457], ["N", 0.3333, 0.6667, 0.5457], ["N", 0.3333, 0.1667, 0.5457], ["N", 0.5, 0.5, 0.5457], ["N", 0.6667, 0.8333, 0.5457], ["N", 0.5, 0.0, 0.5457], ["N", 0.6667, 0.3333, 0.5457], ["N", 0.8333, 0.6667, 0.5457], ["N", 0.8333, 0.1667, 0.5457], ["Ga", 0.0, 0.5, 0.5027], ["Ga", 0.1667, 0.8333, 0.5027], ["Ga", 0.0, 0.0, 0.5027], ["Ga", 0.1667, 0.3333, 0.5027], ["Ga", 0.3333, 0.6667, 0.5027], ["Ga", 0.3333, 0.1667, 0.5027], ["Ga", 0.5, 0.5, 0.5027], ["Ga", 0.6667, 0.8333, 0.5027], ["Ga", 0.5, 0.0, 0.5027], ["Ga", 0.6667, 0.3333, 0.5027], ["Ga", 0.8333, 0.6667, 0.5027], ["Ga", 0.8333, 0.1667, 0.5027], ["N", 0.1667, 0.6667, 0.4886], ["N", 0.3333, 1.0, 0.4886], ["N", 0.1667, 0.1667, 0.4886], ["N", 0.3333, 0.5, 0.4886], ["N", 0.5, 0.8333, 0.4886], ["N", 0.5, 0.3333, 0.4886], ["N", 0.6667, 0.6667, 0.4886], ["N", 0.8333, 1.0, 0.4886], ["N", 0.6667, 0.1667, 0.4886], ["N", 0.8333, 0.5, 0.4886], ["N", 0.0, 0.8333, 0.4886], ["N", 1.0, 0.3333, 0.4886], ["Ga", 0.1667, 0.6667, 0.4456], ["Ga", 0.3333, 1.0, 0.4456], ["Ga", 0.1667, 0.1667, 0.4456], ["Ga", 0.3333, 0.5, 0.4456], ["Ga", 0.5, 0.8333, 0.4456], ["Ga", 0.5, 0.3333, 0.4456], ["Ga", 0.6667, 0.6667, 0.4456], ["Ga", 0.8333, 1.0, 0.4456], ["Ga", 0.6667, 0.1667, 0.4456], ["Ga", 0.8333, 0.5, 0.4456], ["Ga", 0.0, 0.8333, 0.4456], ["Ga", 1.0, 0.3333, 0.4456], ["N", 0.0, 0.5, 0.4315], ["N", 0.1667, 0.8333, 0.4315], ["N", 0.0, 0.0, 0.4315], ["N", 0.1667, 0.3333, 0.4315], ["N", 0.3333, 0.6667, 0.4315], ["N", 0.3333, 0.1667, 0.4315], ["N", 0.5, 0.5, 0.4315], ["N", 0.6667, 0.8333, 0.4315], ["N", 0.5, 0.0, 0.4315], ["N", 0.6667, 0.3333, 0.4315], ["N", 0.8333, 0.6667, 0.4315], ["N", 0.8333, 0.1667, 0.4315], ["Ga", 0.0, 0.5, 0.3885], ["Ga", 0.1667, 0.8333, 0.3885], ["Ga", 0.0, 0.0, 0.3885], ["Ga", 0.1667, 0.3333, 0.3885], ["Ga", 0.3333, 0.6667, 0.3885], ["Ga", 0.3333, 0.1667, 0.3885], ["Ga", 0.5, 0.5, 0.3885], ["Ga", 0.6667, 0.8333, 0.3885], ["Ga", 0.5, 0.0, 0.3885], ["Ga", 0.6667, 0.3333, 0.3885], ["Ga", 0.8333, 0.6667, 0.3885], ["Ga", 0.8333, 0.1667, 0.3885], ["N", 0.1667, 0.6667, 0.3744], ["N", 0.3333, 1.0, 0.3744], ["N", 0.1667, 0.1667, 0.3744], ["N", 0.3333, 0.5, 0.3744], ["N", 0.5, 0.8333, 0.3744], ["N", 0.5, 0.3333, 0.3744], ["N", 0.6667, 0.6667, 0.3744], ["N", 0.8333, 1.0, 0.3744], ["N", 0.6667, 0.1667, 0.3744], ["N", 0.8333, 0.5, 0.3744], ["N", 0.0, 0.8333, 0.3744], ["N", 1.0, 0.3333, 0.3744], ["H", 0.3333, 1.0, 0.352], ["H", 0.1667, 0.1667, 0.352], ["H", 0.3333, 0.5, 0.352], ["H", 0.5, 0.8333, 0.352], ["H", 0.6667, 0.6667, 0.352], ["H", 0.6667, 0.1667, 0.352], ["H", 0.8333, 0.5, 0.352], ["H", 0.0, 0.8333, 0.352], ["H", 1.0, 0.3333, 0.352], ["Ga", 0.0032, 0.4932, 0.0001], ["Ga", 0.1722, 0.837, 0.9989], ["Ga", 0.008, 0.0102, 0.0013], ["Ga", 0.1732, 0.3353, 0.0019], ["Ga", 0.3331, 0.6674, 0.0014], ["Ga", 0.341, 0.1725, 0.9964], ["Ga", 0.5008, 0.4998, 0.9985], ["Ga", 0.6693, 0.8348, 0.0067], ["Ga", 0.4996, 0.0019, 0.999], ["Ga", 0.6709, 0.3363, 0.9989], ["Ga", 0.8474, 0.6742, 0.9977], ["Ga", 0.8362, 0.1694, 0.002], ["N", 0.1669, 0.6682, 0.0139], ["N", 0.3364, 0.003, 0.0134], ["N", 0.1762, 0.1712, 0.0148], ["N", 0.3396, 0.5048, 0.0148], ["N", 0.5021, 0.8358, 0.0142], ["N", 0.5059, 0.3386, 0.0136], ["N", 0.6732, 0.6678, 0.012], ["N", 0.8361, 0.0012, 0.015], ["N", 0.6672, 0.1671, 0.014], ["N", 0.8386, 0.5038, 0.0131], ["N", 0.0074, 0.8412, 0.014], ["N", 0.0042, 0.3306, 0.0159], ["Ga", 0.1659, 0.6671, 0.0568], ["Ga", 0.3332, 0.001, 0.0562], ["Ga", 0.1692, 0.1676, 0.0571], ["Ga", 0.3343, 0.5003, 0.0573], ["Ga", 0.4987, 0.8342, 0.0577], ["Ga", 0.5001, 0.3331, 0.0562], ["Ga", 0.6675, 0.6642, 0.0568], ["Ga", 0.8354, 0.0017, 0.0582], ["Ga", 0.6659, 0.1669, 0.0568], ["Ga", 0.8336, 0.5002, 0.0562], ["Ga", 0.0015, 0.8342, 0.0567], ["Ga", 0.001, 0.3336, 0.0578], ["N", 0.0, 0.5, 0.0712], ["N", 0.1667, 0.8333, 0.0712], ["N", 0.0, 0.0, 0.0712], ["N", 0.1667, 0.3333, 0.0712], ["N", 0.3333, 0.6667, 0.0712], ["N", 0.3333, 0.1667, 0.0712], ["N", 0.5, 0.5, 0.0712], ["N", 0.6667, 0.8333, 0.0712], ["N", 0.5, 0.0, 0.0712], ["N", 0.6667, 0.3333, 0.0712], ["N", 0.8333, 0.6667, 0.0712], ["N", 0.8333, 0.1667, 0.0712], ["Ga", 0.0, 0.5, 0.1142], ["Ga", 0.1667, 0.8333, 0.1142], ["Ga", 0.0, 0.0, 0.1142], ["Ga", 0.1667, 0.3333, 0.1142], ["Ga", 0.3333, 0.6667, 0.1142], ["Ga", 0.3333, 0.1667, 0.1142], ["Ga", 0.5, 0.5, 0.1142], ["Ga", 0.6667, 0.8333, 0.1142], ["Ga", 0.5, 0.0, 0.1142], ["Ga", 0.6667, 0.3333, 0.1142], ["Ga", 0.8333, 0.6667, 0.1142], ["Ga", 0.8333, 0.1667, 0.1142], ["N", 0.1667, 0.6667, 0.1283], ["N", 0.3333, 1.0, 0.1283], ["N", 0.1667, 0.1667, 0.1283], ["N", 0.3333, 0.5, 0.1283], ["N", 0.5, 0.8333, 0.1283], ["N", 0.5, 0.3333, 0.1283], ["N", 0.6667, 0.6667, 0.1283], ["N", 0.8333, 1.0, 0.1283], ["N", 0.6667, 0.1667, 0.1283], ["N", 0.8333, 0.5, 0.1283], ["N", 0.0, 0.8333, 0.1283], ["N", 1.0, 0.3333, 0.1283], ["Ga", 0.1667, 0.6667, 0.1713], ["Ga", 0.3333, 1.0, 0.1713], ["Ga", 0.1667, 0.1667, 0.1713], ["Ga", 0.3333, 0.5, 0.1713], ["Ga", 0.5, 0.8333, 0.1713], ["Ga", 0.5, 0.3333, 0.1713], ["Ga", 0.6667, 0.6667, 0.1713], ["Ga", 0.8333, 1.0, 0.1713], ["Ga", 0.6667, 0.1667, 0.1713], ["Ga", 0.8333, 0.5, 0.1713], ["Ga", 0.0, 0.8333, 0.1713], ["Ga", 1.0, 0.3333, 0.1713], ["N", 0.0, 0.5, 0.1854], ["N", 0.1667, 0.8333, 0.1854], ["N", 0.0, 0.0, 0.1854], ["N", 0.1667, 0.3333, 0.1854], ["N", 0.3333, 0.6667, 0.1854], ["N", 0.3333, 0.1667, 0.1854], ["N", 0.5, 0.5, 0.1854], ["N", 0.6667, 0.8333, 0.1854], ["N", 0.5, 0.0, 0.1854], ["N", 0.6667, 0.3333, 0.1854], ["N", 0.8333, 0.6667, 0.1854], ["N", 0.8333, 0.1667, 0.1854], ["Ga", 0.0, 0.5, 0.2284], ["Ga", 0.1667, 0.8333, 0.2284], ["Ga", 0.0, 0.0, 0.2284], ["Ga", 0.1667, 0.3333, 0.2284], ["Ga", 0.3333, 0.6667, 0.2284], ["Ga", 0.3333, 0.1667, 0.2284], ["Ga", 0.5, 0.5, 0.2284], ["Ga", 0.6667, 0.8333, 0.2284], ["Ga", 0.5, 0.0, 0.2284], ["Ga", 0.6667, 0.3333, 0.2284], ["Ga", 0.8333, 0.6667, 0.2284], ["Ga", 0.8333, 0.1667, 0.2284], ["N", 0.1667, 0.6667, 0.2425], ["N", 0.3333, 1.0, 0.2425], ["N", 0.1667, 0.1667, 0.2425], ["N", 0.3333, 0.5, 0.2425], ["N", 0.5, 0.8333, 0.2425], ["N", 0.5, 0.3333, 0.2425], ["N", 0.6667, 0.6667, 0.2425], ["N", 0.8333, 1.0, 0.2425], ["N", 0.6667, 0.1667, 0.2425], ["N", 0.8333, 0.5, 0.2425], ["N", 0.0, 0.8333, 0.2425], ["N", 1.0, 0.3333, 0.2425], ["H", 0.3333, 1.0, 0.2649], ["H", 0.1667, 0.1667, 0.2649], ["H", 0.3333, 0.5, 0.2649], ["H", 0.5, 0.8333, 0.2649], ["H", 0.6667, 0.6667, 0.2649], ["H", 0.6667, 0.1667, 0.2649], ["H", 0.8333, 0.5, 0.2649], ["H", 0.0, 0.8333, 0.2649], ["H", 1.0, 0.3333, 0.2649], ["O", 0.1306, 0.377, 0.8031], ["In", 0.6863, 0.4948, 0.8105], ["O", 0.2475, 0.6978, 0.8447], ["O", 0.4959, 0.1658, 0.8403], ["O", 0.6161, 0.0814, 0.7589], ["O", 0.2267, 0.0681, 0.8486], ["O", 0.8523, 0.5266, 0.9036], ["O", 0.1771, 0.8352, 0.6568], ["O", 0.8697, 0.2515, 0.8084], ["O", 0.6348, 0.9798, 0.7067], ["O", 0.7275, 0.1662, 0.8561], ["O", 0.3837, 0.6619, 0.9034], ["O", 0.9495, 0.0767, 0.8484], ["Hf", 0.0131, 0.2401, 0.9346], ["O", 0.497, 0.7057, 0.8061], ["In", 0.4976, 0.3268, 0.6814], ["O", 0.3265, 0.7932, 0.7631], ["O", 0.642, 0.8154, 0.6577], ["Hf", 0.7772, 0.0168, 0.7419], ["O", 0.9953, 0.6577, 0.7112], ["O", 0.1835, 0.3475, 0.9618], ["In", 0.5198, 0.348, 0.9331], ["O", 0.4051, 0.9444, 0.8896], ["O", 0.9147, 0.8276, 0.9045], ["In", 0.2936, 0.4666, 0.6845], ["In", 0.3462, 0.8236, 0.9285], ["Hf", 0.6984, 0.1701, 0.687], ["O", 0.6634, 0.9889, 0.9134], ["O", 0.8308, 0.6672, 0.6547], ["O", 0.6684, 0.3201, 0.9588], ["O", 0.7432, 0.3518, 0.7164], ["Hf", 0.7965, 0.6467, 0.8799], ["Hf", 0.0509, 0.9941, 0.8728], ["O", 0.6556, 0.8841, 0.8589], ["Hf", 0.9876, 0.1506, 0.8032], ["O", 0.0038, 0.4573, 0.9612], ["O", 0.3922, 0.4663, 0.7624], ["In", 0.9973, 0.1479, 0.6838], ["O", 0.3216, 0.831, 0.7028], ["Hf", 0.321, 0.9998, 0.6819], ["O", 0.7141, 0.5791, 0.767], ["In", 0.2757, 0.2388, 0.7472], ["O", 0.961, 0.1617, 0.7599], ["Hf", 0.6622, 0.1478, 0.812], ["O", 0.7278, 0.4534, 0.8539], ["O", 0.8779, 0.9621, 0.713], ["In", 0.7181, 0.829, 0.8198], ["Hf", 0.3932, 0.1153, 0.8794], ["O", 0.1764, 0.8398, 0.9573], ["In", 0.0139, 0.815, 0.81], ["O", 0.5003, 0.9896, 0.9583], ["In", 0.4487, 0.8392, 0.8554], ["O", 0.5046, 0.1399, 0.7048], ["O", 0.5981, 0.2283, 0.9036], ["In", 0.3433, 0.4914, 0.8065], ["O", 0.6867, 0.6495, 0.8413], ["O", 0.1709, 0.283, 0.715], ["O", 0.9134, 0.595, 0.8059], ["O", 0.651, 0.3055, 0.7892], ["Hf", 0.4917, 0.812, 0.6848], ["O", 0.3362, 0.6691, 0.961], ["O", 0.4903, 0.9519, 0.8152], ["O", 0.823, 0.1606, 0.6563], ["In", 0.3542, 0.1785, 0.8116], ["Hf", 0.053, 0.9131, 0.9377], ["O", 0.73, 0.9995, 0.7942], ["Hf", 0.5716, 0.5959, 0.7396], ["O", 0.3846, 0.1316, 0.7664], ["O", 0.3558, 0.1834, 0.9572], ["O", 0.9883, 0.5203, 0.6574], ["O", 0.4637, 0.6412, 0.7068], ["O", 0.8345, 0.1629, 0.9618], ["Hf", 0.7994, 0.3554, 0.8778], ["O", 0.1594, 0.4035, 0.9098], ["O", 0.9763, 0.9837, 0.6572], ["In", 0.0407, 0.3604, 0.7379], ["O", 0.3155, 0.494, 0.8538], ["Hf", 0.6693, 0.1433, 0.936], ["O", 0.2259, 0.0319, 0.7154], ["O", 0.3176, 0.6624, 0.658], ["O", 0.1425, 0.3162, 0.6568], ["O", 0.0703, 0.8174, 0.7678], ["In", 0.2595, 0.9187, 0.7475], ["Hf", 0.5058, 0.8533, 0.7792], ["In", 0.4789, 0.4689, 0.8659], ["O", 0.6314, 0.8038, 0.7513], ["O", 0.4848, 0.499, 0.9575], ["Hf", 0.5867, 0.2434, 0.7467], ["O", 0.9918, 0.4784, 0.7638], ["Hf", 0.1912, 0.5561, 0.8762], ["O", 0.6699, 0.3292, 0.6589], ["In", 0.9181, 0.6132, 0.755], ["O", 0.1573, 0.5168, 0.7071], ["O", 0.9715, 0.8051, 0.8536], ["In", 0.8183, 0.5213, 0.685], ["In", 0.8099, 0.8081, 0.6812], ["O", 0.4877, 0.3603, 0.7261], ["O", 0.1842, 0.1743, 0.7902], ["O", 0.3434, 0.1591, 0.6563], ["In", 0.0061, 0.4679, 0.8104], ["O", 0.98, 0.0936, 0.9046], ["O", 0.502, 0.9939, 0.6585], ["In", 0.9928, 0.6036, 0.9375], ["O", 0.464, 0.3965, 0.8209], ["O", 0.9153, 0.9259, 0.8001], ["Hf", 0.1405, 0.6594, 0.6845], ["O", 0.869, 0.2049, 0.7122], ["O", 0.3954, 0.2925, 0.8938], ["Hf", 0.7957, 0.0595, 0.8803], ["O", 0.0149, 0.0398, 0.9612], ["O", 0.6149, 0.5578, 0.9011], ["O", 0.9012, 0.7117, 0.9586], ["O", 0.8604, 0.2529, 0.9087], ["O", 0.1553, 0.6737, 0.9081], ["O", 0.1914, 0.0098, 0.9047], ["Hf", 0.3326, 0.5206, 0.9359], ["O", 0.993, 0.4451, 0.8589], ["O", 0.4595, 0.4659, 0.6585], ["O", 0.7115, 0.6194, 0.7074]]}, "definitions": "The barrier for holes is the channel's valence edge less the insulator's, and that for electrons is the insulator's conduction edge less the channel's. By our own rule, the glass's valence edge passes over one filled level for every 20 anions, which in oxides usually puts it 0.2 to 0.7 eV under the highest, and with nitrogen can put it further. Its conduction edge passes over up to as many empty levels that are spread over fewer than ten atoms.", "run_times": ["r²SCAN and HSE06 on the channel's crystal (4 atoms): 11 s on 16 vCPUs (Intel Xeon).", "melt, quench and vibrations of the glass with PET-MAD, 6 runs (110 atoms): 1,872 to 2,342 s each on 4 vCPUs (AMD EPYC).", "r²SCAN relaxation of the glass in the DFT code, 6 runs (110 atoms): 226 to 699 s each on 16 vCPUs (Intel Xeon).", "levels of the glass in the DFT code, once with HSE06 and twice with dielectric-dependent PBE0, 6 runs (110 atoms): 588 to 1,916 s each on 16 vCPUs (AMD EPYC, Intel Xeon).", "melt and quench of the insulator on the channel with PET-MAD, 10 runs (287 atoms): 1,020 to 1,874 s each on 16 vCPUs (AMD EPYC, Intel Xeon).", "r²SCAN relaxation of the stack in the DFT code, 10 runs (377 atoms): 454 to 1,909 s each on 16 vCPUs (Intel Xeon)."]}